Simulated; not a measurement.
{"formula": "C12H8N6", "space_group": "P2_1/c", "property": "refractive index and optical absorption", "method": {"name": "r²SCAN+rVV10 by independent particles, moved to HSE06's gap, without excitons, local fields, phonons or spin–orbit coupling", "program": "dft", "known_error": "In our tests on three crystals of molecules or rare-gas atoms the refractive index was 6 to 9% too high, partly because their relaxed cells are denser than the measured ones."}, "notes": ["Local fields, which are strong in a molecule or a molecular ion, would lower the index most along its bonds, and can halve the birefringence.", "The onsets rest on HSE06's gap, which is too narrow in such crystals, and leave out excitons, which lower a real edge and so take back much of that error, or reverse it. In our two tests, that gap lay 0.3 and 0.4 eV above the measured edge of absorption."], "caution": "The crystal's structure or ground state is in some doubt; see the notes after the results.", "values": {"refractive_index_at_long_wavelengths": 1.91, "electronic_permittivity": 3.65, "refractive_index_at_589_nm": 1.99, "refractive_index_at_589_nm_by_polarisation": {"at 44° from c": 1.69, "along b": 1.93, "at 46° from a": 2.29}, "birefringence_at_long_wavelengths": 0.519, "birefringence_at_589_nm": 0.593, "abbe_number": 14, "onset_of_direct_absorption_at_1_per_μm_eV": 2.85, "onset_above_band_gap_eV": 0.0, "onset_of_direct_absorption_at_10_per_μm_eV": 4.03, "direct_absorption_at_589_nm_per_μm": 0, "efficiency_of_an_ideal_solar_cell_0.5_μm_thick_by_direct_absorption_percent": 4.9}, "structure": {"cell": {"a": 4.965, "b": 5.267, "c": 18.488, "beta": 92.1}, "sites": [["C", "4e", 0.046, 0.114, 0.3429], ["C", "4e", 0.0808, 0.2241, 0.1009], ["C", "4e", 0.0907, 0.5658, 0.8974], ["C", "4e", 0.1712, 0.5812, 0.2055], ["C", "4e", 0.2893, 0.2071, 0.1529], ["C", "4e", 0.3096, 0.5311, 0.9519], ["H", "4e", 0.055, 0.0776, 0.0602], ["H", "4e", 0.1776, 0.2762, 0.3386], ["H", "4e", 0.2176, 0.7227, 0.2469], ["H", "4e", 0.4243, 0.0447, 0.153], ["N", "4e", 0.3381, 0.1175, 0.704], ["N", "4e", 0.3428, 0.7095, 0.0036], ["N", "4e", 0.4631, 0.1785, 0.4477]], "relaxed_in": "r²SCAN+rVV10", "starting_structure": "a measured one from the Crystallography Open Database"}, "ground_state": {"method": "r²SCAN+rVV10", "program": "dft", "energy_above_hull_meV_per_atom": 327, "magnetic_order": "none"}, "notes_on_the_results": {"notes": ["Every transition is moved up by 1.37 eV, which makes the least direct gap 2.85 eV, as in HSE06. That is also its band gap.", "The transition across r²SCAN+rVV10's least direct gap, at Γ, is weak: its Kane energy 2|p|²/m is 0.06 eV, as a mean over polarisations. Several states lie at each end, and the Kane energy is summed over those at one end. The first transition at that point whose mean Kane energy is 1 eV or more lies 1.84 eV higher.", "Some polarisation reaches 1 per μm at 2.85 eV, and each has done so by 3.64 eV. But they don't all reach it at once until 3.98 eV.", "Up to 10 eV, the mean ε₂, smoothed by 0.1 eV, has peaks of 0.28 at 3.1 eV, 9.7 at 4.8 eV, 1.7 at 5.9 eV and 5.4 at 6.9 eV.", "Sunlight (AM1.5G) offers 2.7 mA/cm² above the band gap of 2.85 eV, of which a film 500 nm thick on a mirror, with no reflection at its front, absorbs 2.1. With only the radiative loss of a perfect absorber with that gap, a film's efficiency would be 4.9%.", "The remaining notes are on the crystal's structure and ground state.", "In our tests on crystals of molecules, so narrow a gap in r²SCAN+rVV10 was typically 25 to 40% narrower than HSE06's, which may itself be too narrow."]}, "run_times": {"this_property": ["HSE06 single point with band energies (52 atoms, 36 k-points, bands at 6 k-points): 48 s on 32 vCPUs (AMD EPYC).", "r²SCAN+rVV10 single point with independent-particle optics (52 atoms, 40 k-points, 20-point k-mesh for the optics, 207 bands, k·p interpolation between the k-points): 19 s on 16 vCPUs (AMD EPYC).", "r²SCAN+rVV10 single point with independent-particle optics (52 atoms, 40 k-points, 1 k-point for the optics, 62 empty bands): 22 s on 16 vCPUs (AMD EPYC).", "Together these used 37 vCPU-minutes."]}}